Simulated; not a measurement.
{"formula": "Ga2AlN3", "space_group": "Imm2", "property": "point defect", "of": {"defect": "Al on Ga's site"}, "method": {"name": "HSE06 supercell at one k-point, with the atoms held where r²SCAN left them after a search in PBEsol, and corrected for its size", "program": "VASP 6.6.1, with our DFT code for the band gap and the permittivities, and pydefect 0.10.1 for the correction", "known_error": "This sort of defect wasn't checked systematically, but donors' levels deeper than 0.1 eV were 0.3 eV from measured ones on average, and anion vacancies' 0.5 eV."}, "notes": ["VASP then ran HSE06 on one of the defect's structures and on the perfect cell, with the atoms held. Those are the states that were stable in r²SCAN or might become so, and the hybrid hasn't tested any other charge. The valence-band top is the perfect cell's highest level, moved by r²SCAN's step from its k-point to the true top, and the gap of 3.8 eV is HSE06's by our DFT code.", "An electron that might trap itself beside it wasn't sought. Only the nearest neighbours are listed, so longer bonds may be left out.", "The remaining notes are on the crystal's structure and ground state.", "The gap in r²SCAN is typically 20 to 30% too narrow, by our tests."], "caution": "Some of these results are doubtful; see the notes after them.", "structure": {"cell": {"a": 3.151, "b": 9.453, "c": 4.451}, "sites": [["Ga", "4d", 0, 0.3341, 0], ["Al", "2a", 0, 0, 0.0011], ["N", "2b", 0, 0.5, 0.7377], ["N", "4d", 0, 0.1627, 0.7565]], "relaxed_in": "r²SCAN", "starting_structure": "a calculated one from the Alexandria database"}, "values": {"host_band_gap_eV": 3.77, "stable_charges": [0], "transition_levels": []}, "ground_state": {"method": "r²SCAN", "program": "our DFT code", "energy_above_hull_meV_per_atom": 13, "magnetic_order": "none"}, "notes_on_the_results": {"notes": ["Charges from +2 to −2 were calculated, in a supercell of 72 atoms whose images lie 9.5 Å apart. There, at one mean-value k-point, away from Γ, VASP relaxed 16 defect structures with PBEsol, and then, with r²SCAN, the best at each charge that the defect held. A relaxation stops, often at its first step in the second functional, once it is predicted to gain under 4 meV more in the first or 8 meV in the second, and that gain is counted. One that runs out of steps may have up to 50 meV left. The size correction (after Kumagai and Oba) uses a static permittivity of 9.2.", "The defect is neutral at every Fermi level, with no level found in the gap. No positive state was found to be stable in the gap. No negative state was found to be stable in the gap.", "Counting from the valence-band top, the study from r²SCAN's energies, in the same gap, has no level in the gap.", "At a charge of 0, it has 4 N at 1.88 Å, where Ga had 4 N at 1.95 Å.", "HSE06 often makes so wide a gap too narrow, by a few tenths of an eV or, in the widest, by over 2 eV, so levels may lie further from one edge or both than is given, and one just inside the true gap may be missed."]}, "run_times": {"this_property": ["Our DFT code, r²SCAN single point (6 atoms, 135 k-points): 6 s on 4 vCPUs (Intel Xeon Platinum 8488C).", "Our DFT code, HSE06 single point (6 atoms, 135 k-points): 12 s on 16 vCPUs (AMD EPYC).", "Our DFT code, r²SCAN single point with band energies (6 atoms, 243 k-points, bands at 4 k-points): 9 s on 4 vCPUs (Intel Xeon Platinum 8175M).", "Our DFT code, r²SCAN DFPT Γ-point phonons, permittivity and Born charges with their ground state (6 atoms, 240 k-points, further k-points of its own for the field's response): 40 s on 4 vCPUs (Intel Xeon 6975P-C).", "pydefect, finite-size charge corrections, 15 runs: 2 to 3 s each on 4 vCPUs, summing to 33 s.", "Its runs, timed or not, include those on the perfect crystal, and the semilocal search for the defect's structures."]}}